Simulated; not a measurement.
{"formula": "YHfIr2", "space_group": "P4/mmm", "property": "relaxed structure and formation energy", "method": {"name": "r²SCAN", "program": "dft", "known_error": "On alloys and other crystals with few anions or none in our tests, it missed measured formation enthalpies by 0.05 eV per atom and volumes by 1.5% on average. Its competing phases and elements may have used any of our builds. Put on one zero, their energies agreed within 0.13 meV per atom in nine of ten, but about one magnetic run in fifty ended in another state."}, "notes": ["A learned potential took the relaxation's first steps, and DFT finished it. No distortion of lower symmetry was looked for, except any that an order of spins or orbitals brings, so the crystal may be unstable against one.", "The values with spin–orbit coupling rest on a further run, with no atom moved. All the others leave it out.", "The hull is built from a list of measured and predicted phases of these elements, in the same method. Most of those were relaxed by a learned potential and then loosely by DFT, which in a few left the potential's cell as it was.", "In our tests the cohesive energies of 22 transition metals missed by 0.4 eV per atom on average, and a compound carries its elements' errors in proportion.", "The states at the Fermi level are averaged over about 0.1 eV.", "The formation energy is relative to hcp Y (ferromagnetic in r²SCAN, unlike the real metal; the moments lower that metal by about 40 meV per Y atom), hcp Hf and fcc Ir.", "Our list of phases has no other structure of this formula, so none was compared."], "values": {"formation_energy_eV_per_atom": -0.953, "energy_above_hull_meV_per_atom": 5, "cohesive_energy_eV_per_atom": 7.14, "band_gap_eV": 0.0, "states_at_fermi_level_per_eV_per_atom": 0.54, "unenhanced_sommerfeld_coefficient_mJ_per_K2_per_mol_of_atoms": 1.28, "density_g_per_cm3": 14.47, "volume_Å3_per_atom": 18.7, "magnetic_order": "none", "formation_energy_with_spin_orbit_eV_per_atom": -0.945, "band_gap_with_spin_orbit_eV": 0.0, "states_at_fermi_level_with_spin_orbit_per_eV_per_atom": 0.56, "dimensions_of_bonding": 3, "is_polar": false, "nearest_neighbours_Å": {"Hf–Ir": 2.78, "Y–Ir": 3.04}, "neighbours": {"Y": "8 Ir at 3.04 Å, 4 Y at 3.22 Å and 2 Hf at 3.61 Å", "Hf": "8 Ir at 2.78 Å, 4 Hf at 3.22 Å and 2 Y at 3.61 Å", "Ir": "4 Hf at 2.78 Å, 4 Y at 3.04 Å and 5 Ir (1 at 3.20 and 4 at 3.22 Å)"}, "lowest_mixture_of_other_formulas": [{"formula": "HfIr", "space_group": "Cmcm", "share_of_atoms": 0.5, "formation_energy_eV_per_atom": -1.053, "structure_is_by_analogy": true}, {"formula": "Y4Ir3", "space_group": "R-3m", "share_of_atoms": 0.35, "formation_energy_eV_per_atom": -0.859, "structure_is_from": "Alexandria"}, {"formula": "YIr2", "space_group": "Fd-3m", "share_of_atoms": 0.15, "formation_energy_eV_per_atom": -0.872, "structure_is_from": "the Materials Project"}], "energy_above_that_mixture_meV_per_atom": 5}, "structure": {"cell": {"a": 3.218, "c": 7.225}, "sites": [["Y", "1a", 0, 0, 0], ["Hf", "1b", 0, 0, 0.5], ["Ir", "2h", 0.5, 0.5, 0.2785]], "relaxed_in": "r²SCAN", "before_relaxation": {"source": "a calculated one from the Alexandria database", "space_group": "P4/mmm", "cell": {"a": 3.322, "c": 6.899}, "sites": [["Y", "1a", 0, 0, 0], ["Hf", "1b", 0, 0, 0.5], ["Ir", "2h", 0.5, 0.5, 0.2766]]}}, "notes_on_the_results": {"notes": ["The relaxed crystal is itself among the listed phases, one from Alexandria.", "No lower state came from starting with parallel or opposed spins. The first, coarse run had moments, which died in the relaxation."]}, "run_times": {"relaxation_and_ground_state": ["The learned potential PET-MAD, first guess at the structure, which DFT may not use (4 atoms): 11 s on 4 vCPUs (AMD EPYC).", "r²SCAN single point, 11 runs: from 6 s (4 atoms, 128 k-points, spin-polarised) to 19 s (8 atoms, 256 k-points, spin-polarised, light settings) on 4 vCPUs (AMD EPYC), summing to 2.1 min.", "r²SCAN relaxation, 2 runs (4 atoms, 486 k-points, spin-polarised, 6 steps): 24 to 27 s each on 4 vCPUs (AMD EPYC).", "r²SCAN relaxation (4 atoms, 2,700 k-points, 4 steps): 10 s on 16 vCPUs (AMD EPYC).", "r²SCAN single point with band energies (4 atoms, 576 k-points, bands at 270 k-points): 13 s on 4 vCPUs (AMD EPYC).", "r²SCAN single point with density of states (4 atoms, 2,000 k-points): 18 s on 4 vCPUs (AMD EPYC).", "r²SCAN+SOC single point with density of states (4 atoms, 2,000 k-points): 17 s on 16 vCPUs (AMD EPYC).", "Together these used 22 vCPU-minutes."]}}